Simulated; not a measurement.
{"formula": "Ga2SiS", "space_group": "I-42d", "property": "point defect", "of": {"defect": "Sn on Ga's site"}, "method": {"name": "r²SCAN supercell at one k-point, searched from several starting structures in PBEsol, corrected for its size, and set against HSE06's band edges", "program": "VASP 6.6.1, with our DFT code for the band edges and the permittivity, and pydefect 0.10.1 for the correction"}, "notes": ["Charges from +1 to −1 were calculated, in a supercell of 48 atoms whose images lie 10.4 Å apart. There, at one mean-value k-point, away from Γ, VASP relaxed eleven defect structures with PBEsol, and then, with r²SCAN, the best at each charge that the defect held. A relaxation stops, often at its first step in the second functional, once it is predicted to gain under 4 meV more in the first or 8 meV in the second, and that gain is counted. One that runs out of steps may have up to 50 meV left. The size correction (after Kumagai and Oba) uses a static permittivity of 13.5 to 14.8 by axis.", "Only the nearest neighbours are listed, so longer bonds may be left out.", "The remaining notes are on the crystal's structure and ground state.", "The gap in r²SCAN is typically 20 to 30% too narrow, by our tests."], "caution": "Some of these results are doubtful; see the notes after them.", "values": {"host_band_gap_eV": 2.12, "stable_charges": null, "transition_levels": [{"charges": "+1/0", "above_valence_band_eV": null, "below_conduction_band_eV": null}, {"charges": "0/-1", "above_valence_band_eV": null, "below_conduction_band_eV": null}], "formation_energy_with_fermi_level_at_valence_band_top_eV": {"+1": 0.03, "0": null, "-1": 3.11}, "formation_energy_with_fermi_level_in_mid_gap_eV": null, "growth_for_these_energies": {"favours_the_defect": "most", "chemical_potentials_from_elements_at_0_K_eV": {"Sn": 0.0, "Ga": 0.0}, "in_equilibrium_with": ["the phases into which the crystal would decompose, in its place", "elemental Ga", "elemental Sn"]}, "unpaired_electrons": {"+1": 0, "0": 1, "-1": 0}}, "structure": {"cell": {"a": 5.536, "c": 11.236}, "sites": [["Ga", "8d", 0.2392, 0.25, 0.125], ["Si", "4a", 0, 0, 0], ["S", "4b", 0, 0, 0.5]], "relaxed_in": "r²SCAN", "starting_structure": "a calculated one from the Alexandria database"}, "ground_state": {"method": "r²SCAN", "program": "our DFT code", "energy_above_hull_meV_per_atom": 51, "magnetic_order": "none"}, "notes_on_the_results": {"notes": ["Aligned by the mean electrostatic potential, HSE06's valence-band top lies 0.23 eV below r²SCAN's, and its conduction-band bottom 0.19 eV above r²SCAN's, whose gap is 1.70 eV with the supercell's settings. Unless it is said below, a deep level stays put while those edges move, so its depth changes by that edge's shift.", "At a charge of +1, it has 2 Si at 2.53 Å and 2 S at 2.56 Å, where Ga had 2 Si at 2.38 Å and 2 S at 2.44 Å. At a charge of −1, it has 2 Si at 2.66 Å and 2 S at 2.70 to 2.78 Å, where Ga had 2 Si at 2.38 Å and 2 S at 2.44 Å, and lies 0.6 Å off the site. At a charge of 0 the defect has the localised electron. 35% of its orbital is on one Sn, with 25% in all on two S nearby. The Sn's 2 bonds to Si, of 2.53 Å, lengthen by 0.06 Å, and its 2 bonds to S, of 2.56 Å, lengthen by 0.09 Å. The Sn moves 0.25 Å relative to those neighbours.", "These energies put the crystal 51 meV per atom above its competing phases of other formulas, so it is taken as level with them, which narrows the chemical potentials' range or fixes them.", "The following capture's numbers are only for information, and aren't settled, since the energy of one of its two charges isn't. At a charge of 0 the defect can capture a hole from the valence-band top, which frees 1.51 eV. The atoms then move, by 4.9 amu^½ Å in mass-weighted distance, and give 0.49 eV to phonons, so the emission peaks at 1.02 eV. Of that relaxation, 0.05 eV is the correction for the cell's size, mostly for the ions' polarisation beyond it. The motion and its forces are only those within the cell. By the forces that set off that motion, the phonons' mean energy is 22 meV, and so the Huang–Rhys factor is 22. That makes the band 0.24 eV wide at half its height in the cold, and 0.39 eV at 300 K. The two states' parabolas cross 0.53 eV up, which is the classical barrier to capture without light. Any error in HSE06's gap passes into these energies.", "At a charge of 0 the electron is loosely trapped. In our tests such ones came out up to 1.1 eV deeper than in HSE06, so that charge's energy and levels aren't settled. That charge may be the lowest in mid-gap, so the energy there isn't settled.", "These numbers aren't settled, and are only for information. The charges that came out stable are +1, 0 and −1. With the Fermi level at the valence-band top, the formation energy came out at 1.54 eV at a charge of 0. A localised carrier's energy is from an orbital of the distorted cell without it, and moves with its band edge from r²SCAN to HSE06. Counted from the valence-band top, the runs put the level (+1/0) at 1.51 eV and the level (0/−1) at 1.57 eV. In mid-gap the formation energy came out at 1.08 eV.", "No growth is in equilibrium with so unstable a crystal. Its own atoms' chemical potentials are on average 0.05 eV higher than those that are used, and one element's may be many times that, which would shift the formation energies, but not the levels."], "on_the_method": {"known_error": "Twenty donors' levels were 0.15 eV from measured ones on average, but the seven deeper than 0.1 eV were 0.4 off and the worst 1.4; formation energies were 0.5 eV off for Schottky and Frenkel pairs, nearly all in halides, and a like calculation of neutral oxygen vacancies was 0.8 eV off."}}, "run_times": {"this_property": ["Our DFT code, r²SCAN single point (8 atoms, 75 k-points): 6 s on 4 vCPUs (AMD EPYC).", "Our DFT code, HSE06 single point with band energies (8 atoms, 75 k-points, bands at 2 k-points): 42 s on 16 vCPUs (AMD EPYC).", "Our DFT code, r²SCAN single point with band energies (8 atoms, 147 k-points, bands at 4 k-points): 6 s on 4 vCPUs (Intel Xeon 6975P-C).", "Our DFT code, r²SCAN DFPT Γ-point phonons, permittivity and Born charges with their ground state (8 atoms, 5×5×5 k-mesh, 9×9×9 k-mesh for the density and further k-points of its own for the field's response): 46 s on 16 vCPUs (AMD EPYC).", "pydefect, finite-size charge corrections, 16 runs: 2 to 3 s each on 4 vCPUs, summing to 36 s.", "Its runs, timed or not, include those on the perfect crystal, and any on an element, but not those behind its hull of competing phases."]}}